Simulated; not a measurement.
{"formula": "AgF2", "space_group": "I4/mcm", "property": "band gap under pressure", "method": {"name": "r²SCAN, from cells of slightly less and more volume with the shape and atoms relaxed, at 0 K", "program": "dft", "known_error": "In our tests of r²SCAN on nine mostly stiff crystals without moments, the gap's dE/d ln V was on average 1.0 eV from the measured one and its dE/dP 7 meV per GPa, though a soft crystal's error per GPa can be many times that."}, "caution": "The crystal's structure or ground state is in some doubt; see the notes after the results.", "structure": {"cell": {"a": 5.533, "c": 10.828}, "sites": [["Ag", "4a", 0, 0, 0.25], ["Ag", "4d", 0, 0.5, 0], ["F", "16l", 0.1808, 0.6808, 0.1269]], "relaxed_in": "r²SCAN", "starting_structure": "a calculated one from the Alexandria database"}, "values": {"gap_slope_with_pressure_meV_per_GPa": -39.3, "gap_slope_with_log_volume_eV": 2.46, "least_direct_gap_slope_with_log_volume_eV": 2.51, "hydrostatic_bulk_modulus_GPa": 62.7}, "ground_state": {"method": "r²SCAN", "program": "dft", "energy_above_hull_meV_per_atom": 23, "band_gap_eV": 0.18, "magnetic_order": "none"}, "notes_on_the_results": {"notes": ["With 1% less and more volume (steps of 0.01 in ln V), and the shape and atoms relaxed, the pressure changes by +0.66 and −0.60 GPa, which is a bulk modulus of 62.7 GPa. Each 1% of volume changes a by 0.42% and c by 0.15%.", "The r²SCAN gap changes by −23 meV when squeezed and by +26 meV when stretched, so dE/d ln V is 2.46 eV and dE/dP is −39.3 meV per GPa.", "The least direct gap changes by −24 meV when squeezed and by +26 meV when stretched, so its dE/d ln V is 2.51 eV and its dE/dP is −40.1 meV per GPa.", "The remaining notes are on the crystal's structure and ground state.", "The crystal lies 23 meV per atom above another structure of this formula, a measured one (COD 1509321) in space group Pbca.", "In r²SCAN, a gap as narrow as this crystal's is often half the real one, or less."]}, "run_times": {"this_property": ["r²SCAN relaxation in a fixed cell, 5 runs (12 atoms, 245 k-points): from 4 s (1 step) to 17 s (4 steps) on 16 vCPUs (Intel Xeon), summing to 46 s.", "r²SCAN single point with band energies, 3 runs (12 atoms, 147 k-points, bands at 91 k-points): 15 to 16 s each on 4 vCPUs (Intel Xeon), summing to 46 s.", "Together these used 15 vCPU-minutes."]}}